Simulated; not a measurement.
{"formula": "CsBr", "space_group": "Pm-3m", "property": "the electronic and static permittivities, Born charges and optical vibrations at Γ", "method": {"name": "the dielectric response, starting from the crystal as relaxed in r²SCANh", "program": "our DFT code", "run_in": "r²SCANh", "as_run": ["Our DFT code calculated the response to a field and the vibrations at Γ by perturbation theory in r²SCANh, for the relaxed crystal."], "by_quantity": ["birefringence: r²SCANh, of the electrons alone, at long wavelengths; in size", "refractive index: r²SCANh, of the electrons alone, at long wavelengths"], "in_general": "Perturbation theory gives the electronic permittivity and, except in most magnets, the Born charges. Where it can't take the ground state's functional, another stands in. Harmonic vibrations give the ions' part. Against measurements, r²SCAN's electronic permittivity was typically 5% off (HSE06's 2%), at worst 31% high or 66% low, and the top frequency 3%. Across 120 crystals, r²SCAN's static permittivity was typically 4% off below 20, and 21% above. Our DFT code gives the electrons' response and force constants. A repeat uses VASP. Our own scripts take slopes where runs give only forces or Berry phases, impose symmetry and sum rules, find the modes, and apply Gonze and Lee's formulas."}, "notes": ["Our DFT code calculated the response to a field and the vibrations at Γ by perturbation theory in r²SCANh, for the relaxed crystal."], "structure": {"cell": {"a": 4.319}, "sites": [["Cs", "1a", 0, 0, 0], ["Br", "1b", 0.5, 0.5, 0.5]], "relaxed_in": "r²SCANh", "starting_structure": "a measured one from the Crystallography Open Database"}, "values": {"electronic_permittivity": 2.82, "static_permittivity": 7.0, "refractive_index": 1.68, "birefringence": 0, "lowest_optical_vibration_at_Γ_in_cm⁻¹": 69, "highest_vibration_at_Γ_without_the_longitudinal_shift_in_cm⁻¹": 69, "highest_vibration_at_Γ_with_the_longitudinal_shift_in_cm⁻¹": 110}, "notes_on_the_results": {"notes": ["Electronic permittivity ε∞, with the ions held: 2.82. Well below the gap and above the vibrations, the mean gives a refractive index of 1.680.", "Born charges in e, as means over directions: Cs +1.29, Br −1.29.", "Static permittivity, with the ions free and the cell held: 7.04. The ions' part comes from the vibration at 69 cm⁻¹, whose kinetic energy is 62% Br and 38% Cs.", "Optical vibrations at Γ, without the longitudinal shift, in cm⁻¹: 69* (×3). Those marked * are infrared-active. With the field that a long polar wave brings, the highest frequency in any direction is 110 cm⁻¹."]}, "run_times": {"this_calculation": ["Our DFT code, r²SCANh DFPT Γ-point phonons with their ground state (2 atoms, 108 k-points): 50 s on 16 vCPUs (Intel Xeon).", "Our DFT code, r²SCANh single point (2 atoms, 32 k-points): 7 s on 16 vCPUs (Intel Xeon).", "Our DFT code, r²SCANh DFPT permittivity and Born charges with their ground state, 2 runs (2 atoms): 5 s (32 k-points) and 42 s (108 k-points) on 16 vCPUs (Intel Xeon).", "Together these used 28 vCPU-minutes."]}}